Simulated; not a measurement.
{"formula": "Y4Ni3Ge", "space_group": "Pmm2", "property": "optical response and colour of a metal", "method": {"name": "r²SCAN", "program": "dft", "known_error": "In our tests on 21 metals, its reflectance near 633 nm missed the measured one by 4 percentage points in the median, but by 19 to 28 in copper, TiN and AuAl₂, and in an earlier test by 38 in VN."}, "notes": ["The spectrum is that of independent particles, without local fields or spin–orbit coupling. The free electrons' damping isn't calculated, but taken as 0.1 eV. The transitions between bands are smeared by 0.1 eV, and their lifetimes, which would smooth peaks and dips, are left out.", "A reflectance is a flat surface's at normal incidence, and the colour is that of its mirror reflection in daylight. They and ε are means over polarisations. The film is free-standing and has that mean ε, and the sunlight is AM1.5G. The sphere is far smaller than the wavelength, and a value for a range is a mean over photon energy.", "The lowest plasmon is taken as the first energy at which ε₁ rises through zero with an ε₂ under 2, or under 5 if that zero is sharp. The strongest peak of energy loss can lie far higher. Over 8 eV ε₁ often grazes zero, so the plasmon can be many eV wide, and another zero could have counted. Its energy hasn't been tested against measurement."], "values": {"unscreened_plasma_energy_of_free_electrons_eV": 2.9, "least_unscreened_plasma_energy_over_polarisations_eV": 1.64, "polarisation_of_plasmon_and_onset": "along b", "lowest_plasmon_eV": 13.68, "interband_onset_eV": null, "reflectance_percent": {"450 nm": 50, "550 nm": 56, "633 nm": 58, "650 nm": 58}, "permittivity_at_633_nm": {"ε1": -4.4, "ε2": 18}, "interband_ε2": {"0.5 eV": 54, "0.75 eV": 42, "1 eV": 34, "1.25 eV": 28, "1.5 eV": 28, "2 eV": 18, "3 eV": 10, "5 eV": 6.2}, "plasmonic_quality_−ε1/ε2_at_633_nm": 0.25, "colour_CIELAB": {"L*": 80, "a*": -1, "b*": 5, "C*": 6}, "sunlight_absorbed_by_an_opaque_piece_percent": 42, "daylight_through_a_10_nm_film_percent": 27, "width_of_hyperbolic_range_eV": 0.0, "absorption_of_a_small_sphere_in_water_um2_per_um3": {"400 to 700 nm": 20, "700 to 1350 nm": 5.1}, "mean_interband_ε2_from_800_to_2500_nm": 36}, "structure": {"cell": {"a": 3.95, "b": 4.07, "c": 10.42}, "sites": [["Y", "1a", 0, 0, 0], ["Y", "1b", 0, 0.5, 0.285], ["Y", "1c", 0.5, 0, 0.4999], ["Y", "1d", 0.5, 0.5, 0.7761], ["Ni", "1a", 0, 0, 0.7061], ["Ni", "1b", 0, 0.5, 0.577], ["Ni", "1c", 0.5, 0, 0.2148], ["Ge", "1d", 0.5, 0.5, 0.0695]], "relaxed_in": "r²SCAN", "starting_structure": "a calculated one from the Alexandria database"}, "ground_state": {"method": "r²SCAN", "program": "dft", "energy_above_hull_meV_per_atom": 39, "magnetic_order": "none"}, "notes_on_the_results": {"notes": ["The free electrons' plasma energy is 2.90 eV (3.2 along a, 3.5 along b and 1.6 along c). The plasmon is given for light polarised along b, where the crystal conducts best. That polarisation's ε₁ first rises through zero at 4.41 eV, but with an ε₂ of 6.0 that is too damped to count as a plasmon. The lowest zero that is sharp, or has little loss, is the plasmon at 13.68 eV.", "For light polarised along b, the ε₂ of the transitions between bands is already over 1 at 0.3 eV, the lowest energy that is looked at, so no onset is given. A clear window, in which it stays under 1 just above the plasmon, is looked for only where the plasmon lies under 5 eV.", "At 633 nm, depending on the polarisation, it reflects 53% along a, 60% along b and 60% along c, a contrast of 7 points.", "The absorption of a small sphere of it in water has no strong, clear peak between 0.5 and 5 eV, but rises to 64 μm² per μm³ by 5 eV. The sphere's plasmon needs ε₁ near −3.5 and a small ε₂.", "From 0.3 eV, the lowest energy that is looked at, to 1.68 eV, ε₁ is negative for one polarisation and positive for another, and that is the widest of several such stretches. But to count as hyperbolic it has to be larger in size than ε₂ in both, and no such range is 0.05 eV wide. Within that stretch it comes nearest at 0.30 eV, where ε is −76 + 119i along a, −93 + 125i along b and 37 + 76i along c."]}, "run_times": {"this_property": ["r²SCAN single point with independent-particle optics (8 atoms, 336 k-points, 168-point k-mesh for the optics, 142 bands, k·p interpolation between the k-points): 1.9 min on 4 vCPUs (AMD EPYC)."]}}